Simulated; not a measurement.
{"material": "rutile TiO₂ with 1 Be for Ti and 2 F for O in 16 formula units, in the lowest arrangement found, stress-free", "wanted": "its permittivity, soft modes and gap, as a capacitor's dielectric", "series": ["rutile TiO₂ with 1 Be for Ti in 16 formula units, made neutral, in the lowest arrangement found, stress-free: what makes it neutral changes", "rutile TiO₂ with 1 M for Ti and 2 F for O in 16 formula units, in the lowest arrangement found, stress-free: M changes", "rutile TiO₂ with n times 1 Be for Ti and 2 F for O, in the lowest arrangement found, stress-free: the share changes"], "method": "Plane-wave PAW DFT in VASP 6.6.1 (a patched build, r10), at 0 K and without spin, in a neutral periodic cell, Ti₁₅BeO₃₀F₂. It has a cutoff of 600 eV, mostly the GW potentials, a correction for Pulay stress, and 8 k-points, moved a quarter of a step off Γ. The learned potential PET-MAD relaxed all 88 distinct arrangements of the added and missing atoms. It then searched for distortions from 222 shaken starts, and PBEsol relaxed its lowest 6 minima and went on from the lowest. The arrangements had two searches, of which the second and longer favoured symmetric ones, and replaced the first only if PBEsol put it 3 meV per formula unit lower. Each functional relaxed the atoms and the lattice itself, and went on downhill wherever a vibration at Γ was unstable, alone or with a strain, whose stiffness was taken from the learned potential. So only distortions with this cell's period were tried. Force constants are by central differences: along all 141 directions in PBEsol, and along the soft and polar ones (17 in r²SCAN+rVV10 and 17 in the LDA) in the others, with PBEsol's between the rest. Optical permittivities and Born charges are by perturbation theory, which VASP doesn't have for meta-GGAs. So each permittivity that is labelled r²SCAN+rVV10 has that functional's structure and forces, but PBEsol's optical part and Born charges on that structure. For fields of 1 MV/cm, the atoms are relaxed at fixed strain under the field's forces on their zero-field Born charges, with the symmetry that the field leaves. Gaps are on a finer mesh through Γ. A hybrid's is for the r²SCAN+rVV10 structure, as PBEsol's gap there plus the hybrid's change from it on a coarse mesh. The dielectric-dependent hybrid is PBE0 with its share of exact exchange set to 1 over PBEsol's mean optical permittivity there.", "definitions": "Permittivities are relative and at fixed strain, for one domain with classical ions at 0 K, and have no part from moving walls, hopping defects or carriers. a, b and c are the conventional axes of the ideal rutile structure, as this cell deforms them. Where it shears them, values along a, b and c are along the three perpendicular directions that lie nearest to them. A mean is a third of the trace. A numerical range is for every force constant being 0.1 eV/Å² stiffer or softer, and a permittivity is given as over a value where a direction that carries a dipole is too flat to resolve. The permittivity between two fields is the change in electric displacement over the change in field, each applied to the relaxed cell. An axis's soft mode is the lowest transverse vibration that gives at least a tenth of the ions' permittivity along it, or else the one that gives most. Where several give about a tenth, a slight change in the forces can change which that is. A negative frequency is an imaginary one. A polar distortion is one that allows a polarisation which the ions on their ideal sites wouldn't, and may be only a dopant's off-centring. Shifts are from the nearest ideal sites, less the anions' mean shift. Their polarisation has no part from the electrons, and includes that of the atoms that move around a dopant or vacancy, which isn't ferroelectricity. Space groups hold within 0.012 Å, and coordinations are Hoppe's effective ones. A cell's framework is the bonds of the cations on Ti's sites, up to 1.3 times each one's mean length. The cell counts as its phase while it keeps most of the ideal framework's bonds, gains few others, and keeps roughly its shape, so it may be tilted, distorted, or rebuilt around a dopant.", "known_errors": ["Against measurements, where the first method is judged by marks that were set beforehand. In these checks alone, a cell with any polar distortion counts as having a 1/ε of 0, since none of the measured crystals is ferroelectric.", "1/ε of rutile, anatase, SnO₂ and GeO₂ at room temperature, in r²SCAN+rVV10, PBEsol and the LDA: 7 values are off by a mean 27%, 31% and 21%, or with signs −23%, −31% and −19% (mark 20%). That misses.", "1/ε of rutile, titanates and BaZrO₃ under 50 K, in r²SCAN+rVV10, PBEsol and the LDA: 6 values are off by a mean 32%, 49% and 31%, or with signs −27%, −49% and −2.7% (mark 20%). That misses.", "1/ε between undoped oxides or their axes, in r²SCAN+rVV10, PBEsol and the LDA: 20 changes are off by 23%, 24% and 26% of their mean size (mark 50%); the sign is right in 20, 20 and 20 of 20 (mark 80%). That passes. Scored again afterwards, with each polar cell's own permittivity: 20 changes are off by 24%, 26% and 26% of their mean size; the sign is right in 20, 19 and 20 of 20.", "1/ε with doping or alloying, in rutile, perovskites and MgO, where Al in rutile has only a sign, in r²SCAN+rVV10, PBEsol and the LDA: 7 changes are off by 132%, 122% and 136% of their mean size (mark 50%); the sign is right in 8, 5 and 7 of 10 (mark 80%). That misses. Scored again afterwards, with each polar cell's own permittivity: 7 changes are off by 62%, 72% and 63% of their mean size; the sign is right in 8, 6 and 7 of 10.", "SrTiO₃'s permittivity between ±1 MV/cm at room temperature, from a fit that is probably extrapolated, and which of two directions in rutile a field lowers more, in r²SCAN+rVV10, PBEsol and the LDA: 1 value is off by 39%, 54% and 17%, or with signs 39%, 54% and 17% (mark 30%); the sign is right in 1, 1 and 1 of 1 (mark 100%). That misses.", "Undoped oxides' soft modes at room temperature, in r²SCAN+rVV10, PBEsol and the LDA: 11 values are off by a mean 17%, 27% and 15%, or with signs −14%, −27% and −9% (mark 15%). That misses.", "Undoped oxides' lattice constants at room temperature, in r²SCAN+rVV10, PBEsol and the LDA: 12 values are off by a mean 0.2%, 0.3% and 1.2%, or with signs −0.2%, −0.3% and −1.2% (mark 0.5%). That passes.", "Undoped oxides' optical permittivity, which for the first method is PBEsol's on its structure, in r²SCAN+rVV10, PBEsol and the LDA: 7 values are off by a mean 15%, 16% and 15%, or with signs 15%, 16% and 15% (mark 10%). That misses.", "Undoped oxides' gaps, mostly optical ones, in HSE06, the dielectric-dependent hybrid, r²SCAN+rVV10, PBEsol and the LDA: 18 values are off by a mean 8%, 6%, 29%, 42% and 40%, or with signs −2.6%, 3.0%, −29%, −42% and −40% (mark 10%); 11 changes are off by 38%, 20%, 38%, 48% and 43% of their mean size (mark 50%); the sign is right in 10, 11, 10, 9 and 10 of 11 (mark 80%). That passes.", "Undoped rutile TiO₂ is much too soft here. Its permittivity in r²SCAN+rVV10 is about 270 along a and 440 along c, against a measured 90 and 167 at room temperature, and 115 and 251 at 4 K (Samara and Peercy). So it probably turns polar too readily with strain or dopants. In PBEsol even the stress-free crystal distorts, by its vibration at (½, ½, ¼), which the real one doesn't.", "A ferroelectric cell's permittivity is that of one frozen domain. So a dopant or strain that makes it more polar can lower it here, and yet raise it at room temperature, by bringing the Curie point nearer. No such permittivity has a check against measurements.", "A finer k-mesh moved a soft mode's force constant by up to 0.1 eV/Å² in rutile, anatase and SrTiO₃, which is about 3% of a permittivity of 100, and 30% of one of 1,000. Equivalent axes can differ by as much. Four cases were repeated whole on finer meshes, which moved their gaps by under 1%.", "In the first 63 repeats in Quantum ESPRESSO, with other potentials, PBEsol's 1/ε differed by a median 3%. Soft crystals differed more: KTaO₃'s permittivity was about 330 here and 2,500 there, and BaO's 109 and 75.", "A doped cell is one arrangement, and not an average over them. So the arrangement, and the cell's shape, can decide the sign of a change, and of a trend with the share.", "The learned potential slightly favours polar forms. Of the first 135 cells that were searched again from another seed, two ended lower, by 1 and 4 meV per formula unit. "], "doubts": ["Some of these results are doubtful; see the notes after them."], "static_permittivity_along_a_b_c": {"r²SCAN+rVV10": [100, 123, 148], "PBEsol": [111, 144, 199], "LDA": [86.4, 107, 136]}, "mean_static_permittivity": {"r²SCAN+rVV10": 124, "PBEsol": 151, "LDA": 110}, "optical_permittivity_along_a_b_c": {"PBEsol on the r²SCAN+rVV10 structure": [6.6, 6.72, 7.62], "PBEsol": [6.53, 6.66, 7.58], "LDA": [6.66, 6.79, 7.67]}, "along c (the most polarisable axis in PBEsol)": {"static_permittivity's_numerical_range": {"r²SCAN+rVV10": [142, 155], "PBEsol": [187, 212], "LDA": [131, 141]}, "permittivity_between_fields_of_±1_MV_per_cm": {"r²SCAN+rVV10": 140, "PBEsol": 180, "LDA": 131}, "polarisation_gained_in_each_field_uC_per_cm2": {"r²SCAN+rVV10": [12.28, 12.34], "PBEsol": [16.01, 15.6], "LDA": [11.48, 11.56]}, "energy_stored_in_each_field_J_per_cm3": {"r²SCAN+rVV10": [5.96, 6.04], "PBEsol": [7.54, 7.51], "LDA": [5.64, 5.72]}}, "soft_mode_along_a_b_c_per_cm": {"r²SCAN+rVV10": [78, 91, 90], "PBEsol": [72, 85, 79], "LDA": [81, 95, 98]}, "its_share_of_the_ions'_permittivity": {"r²SCAN+rVV10": [0.26, 0.22, 0.12], "PBEsol": [0.27, 0.28, 0.23], "LDA": [0.18, 0.17, 0.12]}, "the_cell's_lowest_and_highest_optical_vibration_per_cm": {"PBEsol": [72, 862]}, "gap_eV": {"r²SCAN+rVV10": 2.3, "PBEsol": 1.96, "LDA": 1.92, "HSE06": 3.49, "dielectric-dependent hybrid": 3.24}, "dielectric-dependent_hybrid's_share_of_exact_exchange": 0.143, "space_group": {"r²SCAN+rVV10": "P1, whose arrangement is itself polar", "PBEsol": "P1, whose arrangement is itself polar", "LDA": "P1, whose arrangement is itself polar"}, "a_b_c_A": {"r²SCAN+rVV10": [4.576, 4.624, 2.945], "PBEsol": [4.587, 4.635, 2.936], "LDA": [4.539, 4.592, 2.915]}, "angles_deg": {"r²SCAN+rVV10": [90.0, 90.0, 89.9], "PBEsol": [90.0, 90.0, 89.9], "LDA": [90.0, 90.0, 89.9]}, "volume_per_formula_unit_A3": {"r²SCAN+rVV10": 31.16, "PBEsol": 31.21, "LDA": 30.38}, "mean_polar_shift_of_Ti_along_a_b_c_A": {"r²SCAN+rVV10": [-0.032, -0.006, -0.009], "PBEsol": [-0.031, -0.009, -0.01], "LDA": [-0.033, -0.004, -0.01]}, "polarisation_of_the_ions'_shifts_by_formal_charges_uC_per_cm2": {"r²SCAN+rVV10": 11.4, "PBEsol": 11.2, "LDA": 12.3}, "what_explains_them_in_r²SCAN+rVV10": {"by_element": {"Ti": {"mean_bond_A": 1.943, "shortest_bond_A": 1.791, "coordination": 5.8, "largest_shift_A": 0.23, "mean_PBEsol_born_charge_along_a_b_c_e": [5.89, 6.08, 7.0]}, "Be": {"mean_bond_A": 1.637, "shortest_bond_A": 1.603, "coordination": 3.7, "largest_shift_A": 1.5, "mean_PBEsol_born_charge_along_a_b_c_e": [2.38, 1.78, 2.75]}, "O": {"largest_shift_A": 0.27, "mean_PBEsol_born_charge_along_a_b_c_e": [-2.92, -3.0, -3.46]}, "F": {"largest_shift_A": 0.19, "mean_PBEsol_born_charge_along_a_b_c_e": [-1.56, -1.52, -1.96]}}, "framework's_bonds": {"ideal": 96, "lost": 3, "new": 1}, "valence_edge": {"over_the_mean_potential_at_the_oxygen_cores_eV": 122.67, "elements'_shares": {"O": 0.96}}, "conduction_edge": {"over_the_mean_potential_at_the_oxygen_cores_eV": 124.97, "elements'_shares": {"Ti": 0.95, "O": 0.05}}}, "changes": {"from": "rutile TiO₂, stress-free", "1000 over the mean static permittivity": {"r²SCAN+rVV10": 5.0, "PBEsol": 4.5, "LDA": 5.0, "methods_agree_on_the_sign": "yes"}, "the permittivity between fields of ±1 MV/cm along the most polarisable axis": {"r²SCAN+rVV10": -164.0, "PBEsol": -235.0, "LDA": -141.0, "methods_agree_on_the_sign": "yes"}, "the gap, in eV": {"r²SCAN+rVV10": 0.09, "PBEsol": 0.09, "LDA": 0.08, "HSE06": 0.09, "dielectric-dependent hybrid": 0.24, "methods_agree_on_the_sign": "yes"}}, "r²SCAN+rVV10_structure": {"cell_A": [[4.577, 4.628, 5.889], [4.58, 4.626, -5.89], [-4.571, 4.621, -5.888]], "fractional_positions": {"Ti": "0.1208 0.3635 0.9961; 0.0149 0.9750 0.0222; 0.3738 0.1297 0.9895; 0.1273 0.8715 0.5113; 0.9908 0.5032 0.4912; 0.3731 0.6157 0.5137; 0.2479 0.2540 0.4944; 0.6299 0.3588 0.5105; 0.4904 0.9966 0.4909; 0.8624 0.1375 0.4732; 0.6181 0.8827 0.9894; 0.4785 0.5124 0.0034; 0.8608 0.6244 0.9960; 0.7492 0.2535 0.9918; 0.7486 0.7530 0.4965", "Be": "0.4052 0.7189 0.1869", "O": "0.0919 0.1008 0.4931; 0.2201 0.2738 0.6945; 0.4682 0.0242 0.6945; 0.0267 0.4736 0.3003; 0.2743 0.2256 0.3004; 0.1523 0.1504 0.9992; 0.3417 0.3503 0.9961; 0.5936 0.1034 0.9891; 0.2817 0.7201 0.7874; 0.1497 0.6498 0.4952; 0.3429 0.8526 0.4886; 0.5303 0.4764 0.7989; 0.2287 0.7757 0.1947; 0.4027 0.3972 0.5047; 0.5729 0.6210 0.4531; 0.7770 0.2305 0.7997; 0.4717 0.5328 0.1991; 0.6483 0.1529 0.4973; 0.8436 0.3514 0.4910; 0.7157 0.2778 0.1901; 0.9694 0.0235 0.1885; 0.7176 0.7714 0.6925; 0.9650 0.5253 0.6924; 0.5290 0.9799 0.3020; 0.4179 0.8933 0.0246; 0.7820 0.7263 0.3019; 0.6525 0.6506 0.0022; 0.8465 0.8465 0.9934; 0.9030 0.3983 0.0041; 0.9003 0.9022 0.5000", "F": "0.0859 0.5962 0.9891; 0.0051 0.9961 0.7858"}}, "notes_on_the_results": {"doubts": ["The rutile cell is partly rebuilt, since its framework has 1 bond that the ideal phase lacks."]}, "run_times": ["a search with the learned potential PET-MAD, 3 runs (48 atoms): 273 to 448 s each on 16 vCPUs (AMD EPYC, Intel Xeon).", "a search with the learned potential PET-MAD, 3 runs (48 atoms): 347 to 580 s each on 32 vCPUs (AMD EPYC, Intel Xeon).", "PBEsol relaxation in VASP, 21 runs (48 atoms): 135 to 1,113 s each on 32 vCPUs (AMD EPYC, Intel Xeon).", "PBEsol forces on displaced atoms in VASP, 35 runs (48 atoms): 1,025 to 3,574 s each on 32 vCPUs (AMD EPYC, Intel Xeon).", "r²SCAN+rVV10 relaxation in VASP, 5 runs (48 atoms): 455 to 1,822 s each on 32 vCPUs (AMD EPYC, Intel Xeon).", "PBEsol permittivity and Born charges by perturbation theory in VASP, 3 runs (48 atoms): 1,471 to 2,670 s each on 32 vCPUs (AMD EPYC, Intel Xeon).", "r²SCAN+rVV10 forces on displaced atoms in VASP, 18 runs (48 atoms): 715 to 2,129 s each on 32 vCPUs (AMD EPYC, Intel Xeon).", "r²SCAN+rVV10 relaxation under constant forces in VASP, 4 runs (48 atoms): 1,216 to 2,456 s each on 32 vCPUs (AMD EPYC).", "r²SCAN+rVV10 levels on a fine mesh in VASP (48 atoms): 1,509 s on 32 vCPUs (AMD EPYC).", "PBEsol relaxation under constant forces in VASP, 2 runs (48 atoms): 1,092 to 1,284 s each on 32 vCPUs (AMD EPYC).", "PBEsol levels on a fine mesh in VASP, 4 runs (48 atoms): 730 to 1,212 s each on 32 vCPUs (AMD EPYC).", "LDA relaxation in VASP, 3 runs (48 atoms): 254 to 781 s each on 32 vCPUs (AMD EPYC).", "LDA forces on displaced atoms in VASP, 10 runs (48 atoms): 218 to 1,575 s each on 32 vCPUs (AMD EPYC, Intel Xeon).", "LDA permittivity and Born charges by perturbation theory in VASP (48 atoms): 2,079 s on 32 vCPUs (AMD EPYC).", "LDA relaxation under constant forces in VASP, 2 runs (48 atoms): 500 to 755 s each on 32 vCPUs (AMD EPYC).", "LDA levels on a fine mesh in VASP (48 atoms): 463 s on 32 vCPUs (Intel Xeon).", "HSE06 single point in VASP, 3 runs (48 atoms): 1,154 to 1,533 s each on 32 vCPUs (AMD EPYC, Intel Xeon).", "dielectric-dependent hybrid single point in VASP (48 atoms): 1,711 s on 32 vCPUs (AMD EPYC)."]}